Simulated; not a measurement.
{"formula": "BiInTeS2", "space_group": "P2_1/m", "property": "point defect", "of": {"defect": "Pb on Bi's site"}, "method": {"name": "HSE06 supercell at one k-point, with the atoms held where r²SCAN+rVV10 left them after a search in PBEsol, and corrected for its size", "program": "VASP 6.6.1, with our DFT code for the band gap and the permittivities, and pydefect 0.10.1 for the correction"}, "notes": ["Charges from +3 to −1 were calculated, in a supercell of 50 atoms whose images lie 11.0 Å apart. There, at one mean-value k-point, away from Γ, VASP relaxed 15 defect structures with PBEsol, and then, with r²SCAN+rVV10, the best at each charge that the defect held. A relaxation stops, often at its first step in the second functional, once it is predicted to gain under 4 meV more in the first or 8 meV in the second, and that gain is counted. One that runs out of steps may have up to 50 meV left. The size correction (after Kumagai and Oba) uses a static permittivity of 20 to 109 by axis.", "This Pb has no valence electron left to give once the defect's charge is +1, so at +3 the further holes are on the host's atoms. Only the nearest neighbours are listed, so longer bonds may be left out.", "The remaining notes are on the crystal's structure and ground state.", "With spin–orbit coupling a gap in r²SCAN+rVV10 is usually too narrow, so it needn't be nearer the real one than the gap without."], "caution": "Some of these results are doubtful; see the notes after them.", "structure": {"cell": {"a": 6.748, "b": 5.321, "c": 7.947, "beta": 96.66}, "sites": [["Bi", "2e", 0.2416, 0.25, 0.4084], ["In", "2e", 0.1172, 0.25, 0.8619], ["Te", "2e", 0.4946, 0.25, 0.7628], ["S", "2e", 0.9015, 0.25, 0.5711], ["S", "2e", 0.9453, 0.25, 0.1215]], "relaxed_in": "r²SCAN+rVV10", "starting_structure": "a calculated one from the Alexandria database"}, "values": {"host_band_gap_eV": 1.61, "stable_charges": [3, -1], "transition_levels": [{"charges": "+3/-1", "above_valence_band_eV": 0.63, "below_conduction_band_eV": 0.98}]}, "ground_state": {"method": "r²SCAN+rVV10", "program": "our DFT code", "energy_above_hull_meV_per_atom": 110, "magnetic_order": "none"}, "notes_on_the_results": {"notes": ["VASP then ran HSE06 on six of the defect's structures and on the perfect cell, with the atoms held. Those are the states that were stable in r²SCAN or might become so, and the hybrid hasn't tested any other charge. The valence-band top is the perfect cell's highest level, moved by r²SCAN's step from its k-point to the true top, and the gap of 1.6 eV is HSE06's by our DFT code. These values leave out spin–orbit coupling, which narrows the ground state's gap by 0.12 eV.", "As the Fermi level rises through the gap, the defect's charge goes from +3 to −1. (+3/−1) lies 0.63 eV above the valence-band top and 0.98 eV below the conduction-band bottom. It takes more than one electron at once (negative U), and there the charge +2 lies 0.51 eV higher, +1 lies 0.19 eV higher and 0 lies 0.36 eV higher.", "Counting from the valence-band top, the study from r²SCAN+rVV10's energies, in the same gap, has (+3/−1) at 0.56 eV.", "At a charge of −1, it has 4 S at 2.95 Å and 3 Te at 3.25 to 3.49 Å, where Bi had 4 S at 2.76 to 2.85 Å and 3 Te at 3.12 to 3.56 Å. At a charge of +3, it has 3 S at 2.77 to 3.10 Å and 3 Te at 3.17 to 3.62 Å, where Bi had 4 S at 2.76 to 2.85 Å and 3 Te at 3.12 to 3.56 Å (of which 1 S is now 3.69 Å away), and lies 1.0 Å off the site, and 2 Te atoms have moved 0.9 Å away from the defect's site, and two S have formed a bond of 2.09 Å.", "At a charge of +3 at least one starting structure didn't settle, or rearranged the whole cell, and is left out. Spin–orbit coupling is left out, and could move a level in the 6p shell of Pb by half an eV or more, though hardly one in its 6s shell.", "The remaining notes are on the crystal's structure and ground state.", "Spin–orbit coupling narrows the gap in r²SCAN+rVV10 little, if at all. In our tests on such compounds of Pb, Bi or Po, that gap was typically 20 to 30% narrower than HSE06's, which may itself be too wide."], "on_the_method": {"known_error": "Only two deep acceptors' levels were checked, which were 0.06 and 0.13 eV deeper than measured."}}, "run_times": {"this_property": ["Our DFT code, r²SCAN single point, 2 runs (10 atoms): 6 s (36 k-points) and 17 s (150 k-points) on 4 vCPUs (AMD EPYC).", "Our DFT code, r²SCAN single point with band energies (10 atoms, 36 k-points, bands at 97 k-points): 9 s on 16 vCPUs (AMD EPYC).", "Our DFT code, r²SCAN single point with band energies, 4 runs (10 atoms): from 9 s (36 k-points, bands at 10 k-points) to 22 s (36 k-points, bands at 67 k-points) on 4 vCPUs, summing to 55 s.", "Our DFT code, HSE06 single point with band energies (10 atoms, 75 k-points, bands at 9 k-points): 6.4 min on 16 vCPUs (AMD EPYC).", "Our DFT code, r²SCAN DFPT Γ-point phonons, permittivity and Born charges with their ground state (10 atoms, 60 k-points, 280-point k-mesh for the density and further k-points of its own for the field's response): 98 s on 16 vCPUs (AMD EPYC).", "Our DFT code, r²SCAN DFPT Γ-point phonons with their ground state (10 atoms, 210 k-points): 56 s on 16 vCPUs (AMD EPYC).", "pydefect, finite-size charge corrections, 26 runs: 2 to 4 s each on 4 vCPUs (AMD EPYC), summing to 74 s.", "Its runs, timed or not, include those on the perfect crystal, and the semilocal search for the defect's structures."]}}